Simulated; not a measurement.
{"formula": "CuTe2I", "space_group": "P2_1/c", "property": "relaxed structure and formation energy", "method": {"name": "r²SCAN+rVV10", "program": "dft", "known_error": "On layered crystals in our tests, it missed measured formation enthalpies by 0.08 eV per atom and volumes by 1.9% on average. Its competing phases and elements may have used one too. Put on one zero, their energies agreed within 0.13 meV per atom in nine of ten, but about one magnetic run in fifty ended in another state."}, "notes": ["The values with spin–orbit coupling rest on a further run, with no atom moved. All the others leave it out.", "The hull is built from a list of measured and predicted phases of these elements, in the same method. Most of those were relaxed by a learned potential and then loosely by DFT, which in a few left the potential's cell as it was.", "In our tests the cohesive energies of 22 transition metals missed by 0.4 eV per atom on average, and a compound carries its elements' errors in proportion.", "A label such as Te1 counts that element's sites, in the structure's order.", "The formation energy is relative to fcc Cu, trigonal Te and solid I₂.", "r²SCAN binds monovalent Cu in halides too weakly against divalent Cu and the metal, by 0.3 to 0.5 eV for each Cu atom in our tests against measurement. So it makes the real CuCl, CuBr and CuI unstable, and halides with less Cu too stable.", "r²SCAN+rVV10 puts Cu's and Ag's filled d levels too high, so such a compound's gap is typically 0.6 to 1.1 eV too narrow, and can close."], "caution": "Some of these results are doubtful; see the notes after them.", "values": {"formation_energy_eV_per_atom": -0.141, "energy_above_hull_meV_per_atom": 0, "cohesive_energy_eV_per_atom": 2.79, "band_gap_eV": 0.88, "gap_is_direct": false, "least_direct_gap_eV": 0.97, "density_g_per_cm3": 5.9, "volume_Å3_per_atom": 31.35, "magnetic_order": "none", "formation_energy_with_spin_orbit_eV_per_atom": -0.134, "band_gap_with_spin_orbit_eV": 0.83, "least_direct_gap_with_spin_orbit_eV": 0.9, "dimensions_of_bonding": 2, "is_polar": false, "nearest_neighbours_Å": {"Cu–Te": 2.54, "Cu–I": 2.61}, "neighbours": {"Cu": "2 Te at 2.54 Å and 2 I at 2.61 and 2.64 Å [CuTe₂I₂ tetrahedron, angles 102 to 114°]", "Te1": "1 Cu at 2.54 Å and 2 Te at 2.77 and 2.84 Å", "Te2": "1 Cu at 2.54 Å and 2 Te at 2.77 and 2.84 Å", "I": "2 Cu at 2.61 and 2.64 Å (104° apart)"}, "lowest_mixture_of_other_formulas": [{"formula": "CuTeI", "space_group": "Fddd", "share_of_atoms": 0.75, "formation_energy_eV_per_atom": -0.155, "structure_is_by_analogy": true}, {"formula": "Te", "share_of_atoms": 0.25}], "energy_above_that_mixture_meV_per_atom": -24}, "measured": ["Measured at an unlisted temperature: a = 8.665 Å, b = 4.914 Å, c = 12.940 Å and β = 115.86° (Zeitschrift für Naturforschung B 44, 990, 1989; COD 7223695). The relaxed volume is 1.2% larger. In the measured cell, the relaxed fractional coordinates put every atom within 0.09 Å of its measured place.", "Measured: optical gap 1.2 eV (single crystal, 298 K, spectral reflectance).", "Measured: volume 30.99 Å³/atom (diffraction)."], "structure": {"cell": {"a": 8.658, "b": 5.013, "c": 12.852, "beta": 115.95}, "sites": [["Cu", "4e", 0.1909, 0.1422, 0.2507], ["Te", "4e", 0.2819, 0.0076, 0.646], ["Te", "4e", 0.42, 0.7063, 0.854], ["I", "4e", 0.0936, 0.1054, 0.8896]], "relaxed_in": "r²SCAN+rVV10", "before_relaxation": {"source": "a measured one from the Crystallography Open Database", "space_group": "P2_1/c", "cell": {"a": 8.665, "b": 4.914, "c": 12.94, "beta": 115.86}, "sites": [["Cu", "4e", 0.1879, 0.1341, 0.2511], ["Te", "4e", 0.2843, 0.0029, 0.6465], ["Te", "4e", 0.4244, 0.7224, 0.8543], ["I", "4e", 0.0962, 0.1113, 0.8929]]}}, "notes_on_the_results": {"notes": ["DFT reaches this structure both by itself and after a learned potential has taken the relaxation's first steps. No distortion of lower symmetry was looked for, except any that an order of spins or orbitals brings, so the crystal may be unstable against one.", "Through its 2 Te and 2 I, Cu shares corners with 2 Cu (Cu–I–Cu 104°).", "The strongest bonds, judged by their lengths, form layers, and the shortest contact between those is Te–I at 3.55 Å.", "Learned potentials relaxed some other structures of this formula and put them higher, and DFT didn't calculate them, so one may still be lower.", "No moments survive from a start with parallel spins.", "The band gap is indirect, from a point near k = (0.32, 0.4, −0.6) to Γ. The least direct gap lies at a point near k = (0.42, 0, −0.47). Here k is in the reciprocal axes of the conventional cell."]}, "run_times": {"relaxation_and_ground_state": ["r²SCAN+rVV10 single point, 3 runs (16 atoms): from 27 s (30 k-points) to 48 s (18 k-points, spin-polarised) on 4 vCPUs (AMD EPYC), summing to 1.8 min.", "r²SCAN+rVV10 single point, 2 runs (16 atoms, 96 k-points): 18 to 20 s each on 16 vCPUs (AMD EPYC).", "r²SCAN+rVV10 relaxation, 4 runs (16 atoms): from 13 s (12 k-points, 5 steps) to 42 s (36 k-points, 12 steps) on 16 vCPUs (AMD EPYC), summing to 87 s.", "r²SCAN+rVV10 single point with band energies, 3 runs (16 atoms, 48 k-points): from 20 s (bands at 26 k-points) to 38 s (bands at 97 k-points) on 16 vCPUs (AMD EPYC), summing to 91 s.", "r²SCAN+rVV10+SOC single point with band energies (16 atoms, 30 k-points, bands at 14 k-points): 32 s on 16 vCPUs (AMD EPYC).", "Together these used 73 vCPU-minutes."]}}